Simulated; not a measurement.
{"formula": "Y2RhIr3Si4", "space_group": "P-4m2", "property": "plasma frequency and Fermi velocity", "method": {"name": "r²SCAN", "program": "The DFT code and BoltzTraP2 26.3.1", "known_error": "In our tests on 28 metals, its plasma frequencies missed the measured ones by 13% in the median and were mostly too high, most of all in the magnets Fe and FeSn, at 1.7 and 2.6 times the measured."}, "notes": ["BoltzTraP2 interpolated the bands from 135 irreducible k-points. The sums over the Fermi surface are at 300 K, without spin–orbit coupling. The plasma frequency is Drude's, unscreened. All electrons are taken to have one mean free path λ, which isn't calculated. Correlations that make electrons heavier are left out."], "values": {"plasma_frequency_eV": 3.97, "rms_fermi_velocity_1e5_m_per_s": 4.64, "resistivity_times_mean_free_path_1e-16_ohm_m2": 15.8, "lowest_plasma_frequency_eV": 2.15, "highest_plasma_frequency_eV": 4.62, "resistivity_times_mean_free_path_along_best_axis_1e-16_ohm_m2": 12.0, "resistivity_times_mean_free_path_along_worst_axis_1e-16_ohm_m2": 42.6}, "structure": {"cell": {"a": 4.109, "c": 9.802}, "sites": [["Y", "2g", 0, 0.5, 0.2546], ["Rh", "1a", 0, 0, 0], ["Ir", "1b", 0.5, 0.5, 0], ["Ir", "2g", 0, 0.5, 0.6293], ["Si", "1c", 0.5, 0.5, 0.5], ["Si", "1d", 0, 0, 0.5], ["Si", "2g", 0, 0.5, 0.8705]], "relaxed_in": "r²SCAN", "starting_structure": "a calculated one from the Alexandria database"}, "ground_state": {"method": "r²SCAN", "program": "dft", "energy_above_hull_meV_per_atom": 30, "magnetic_order": "none"}, "notes_on_the_results": {"notes": ["The plasma frequency is 4.62 eV in the ab plane and 2.15 along c, with a root mean square of 3.97. On their own k-mesh, these sums have 0.46 states per eV and atom at the Fermi level.", "The resistivity times λ is 12.0 × 10⁻¹⁶ Ω m² in the ab plane and 42.6 along c, with a harmonic mean of 15.8.", "The remaining notes are on the crystal's structure and ground state.", "Another structure of this formula, one built by analogy with a form of Nd₂Ru₃RhSi₄, in space group P-4m2 too but with its atoms arranged differently, lies 30 meV per atom below the crystal."]}, "run_times": {"this_property": ["r²SCAN single point with band energies (10 atoms, 256 k-points, bands at 56 k-points): 14 s on 4 vCPUs (AMD EPYC).", "r²SCAN single point with band energies, 2 runs (10 atoms, 256 k-points): 11 s (bands at 135 k-points) and 20 s (bands at 320 k-points) on 16 vCPUs (AMD EPYC).", "BoltzTraP2, band interpolation and Boltzmann transport, 2 runs (10 atoms, 7 bands): 4 s (56 irreducible k-points) and 5 s (135 irreducible k-points) on 4 vCPUs (AMD EPYC).", "Together these used 9.8 vCPU-minutes."]}}